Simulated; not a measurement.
{"formula": "YScRhZn", "space_group": "F-43m", "property": "optical response and colour of a metal", "method": {"name": "r²SCAN", "program": "dft", "known_error": "In our tests on 21 metals, its reflectance near 633 nm missed the measured one by 4 percentage points in the median, but by 19 to 28 in copper, TiN and AuAl₂, and in an earlier test by 38 in VN."}, "notes": ["The spectrum is that of independent particles, without local fields or spin–orbit coupling. The free electrons' damping isn't calculated, but taken as 0.1 eV. The transitions between bands are smeared by 0.1 eV, and their lifetimes, which would smooth peaks and dips, are left out.", "A reflectance is a flat surface's at normal incidence, and the colour is that of its mirror reflection in daylight. They and ε are means over polarisations. The film is free-standing and has that mean ε, and the sunlight is AM1.5G. The sphere is far smaller than the wavelength, and a value for a range is a mean over photon energy. The dip is the lowest clear local minimum from 390 to 750 nm, and its place is only rough.", "The lowest plasmon is taken as the first energy at which ε₁ rises through zero with an ε₂ under 2, or under 5 if that zero is sharp. The strongest peak of energy loss can lie far higher. Over 8 eV ε₁ often grazes zero, so the plasmon can be many eV wide, and another zero could have counted. Its energy hasn't been tested against measurement."], "values": {"unscreened_plasma_energy_of_free_electrons_eV": 5.33, "lowest_plasmon_eV": 12.83, "interband_onset_eV": null, "reflectance_percent": {"450 nm": 39, "550 nm": 34, "633 nm": 39, "650 nm": 40}, "permittivity_at_633_nm": {"ε1": 0.04, "ε2": 8.2}, "dip_in_reflectance": {"wavelength_nm": 540, "reflectance_percent": 34}, "interband_ε2": {"0.5 eV": 68, "0.75 eV": 50, "1 eV": 19, "1.25 eV": 8.6, "1.5 eV": 5.3, "2 eV": 8.1, "3 eV": 8.5, "5 eV": 9.1}, "colour_CIELAB": {"L*": 67, "a*": 4, "b*": -3, "C*": 5}, "sunlight_absorbed_by_an_opaque_piece_percent": 42, "daylight_through_a_10_nm_film_percent": 45, "absorption_of_a_small_sphere_in_water_um2_per_um3": {"400 to 700 nm": 21, "700 to 1350 nm": 10}, "mean_interband_ε2_from_800_to_2500_nm": 26}, "structure": {"cell": {"a": 6.762}, "sites": [["Y", "4a", 0, 0, 0], ["Sc", "4b", 0.5, 0.5, 0.5], ["Rh", "4c", 0.25, 0.25, 0.25], ["Zn", "4d", 0.75, 0.75, 0.75]], "relaxed_in": "r²SCAN", "starting_structure": "a calculated one from the Alexandria database"}, "ground_state": {"method": "r²SCAN", "program": "dft", "energy_above_hull_meV_per_atom": 105, "magnetic_order": "none"}, "notes_on_the_results": {"notes": ["The mean ε₁ first rises through zero at 1.96 eV, but with an ε₂ of 8.2 that is too damped to count as a plasmon. The lowest zero that is sharp, or has little loss, is the plasmon at 12.83 eV.", "Up to 8 eV, the mean ε₂ of the transitions between bands has local peaks of 82 at 0.4 eV, 11 at 2.6 eV and 14 at 4.7 eV. It is already over 1 at 0.3 eV, the lowest energy that is looked at, so no onset is given. A clear window, in which it stays under 1 just above the plasmon, is looked for only where the plasmon lies under 5 eV.", "Between 0.5 and 5 eV, a small sphere of it in water absorbs with its most prominent peak at 1.67 eV, where its cross-section for each volume is 26 μm² per μm³ and ε is −4.0 + 6.9i. By 5 eV that cross-section has risen further, to 56. The sphere's plasmon needs ε₁ near −3.5 and a small ε₂."]}, "run_times": {"this_property": ["r²SCAN single point with independent-particle optics (4 atoms, 9×9×9 k-mesh, 65 bands, k·p interpolation between the k-points): 27 s on 4 vCPUs (AMD EPYC)."]}}